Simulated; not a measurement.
{"formula": "AuCd", "space_group": "Pmma", "property": "relaxed structure and formation energy", "method": {"name": "r²SCAN", "program": "dft", "known_error": "On alloys and other crystals with few anions or none in our tests, it missed measured formation enthalpies by 0.05 eV per atom and volumes by 1.5% on average. Its competing phases and elements may have used one too. Put on one zero, their energies agreed within 0.13 meV per atom in nine of ten, but about one magnetic run in fifty ended in another state."}, "notes": ["A learned potential took the relaxation's first steps, and DFT finished it. No distortion of lower symmetry was looked for, except any that an order of spins or orbitals brings, so the crystal may be unstable against one.", "The values with spin–orbit coupling rest on a further run, with no atom moved. All the others leave it out.", "The hull is built from a list of measured and predicted phases of these elements, in the same method. Most of those were relaxed by a learned potential and then loosely by DFT, which in a few left the potential's cell as it was.", "In our tests the cohesive energies of 22 transition metals missed by 0.4 eV per atom on average, and a compound carries its elements' errors in proportion.", "The states at the Fermi level are averaged over about 0.1 eV.", "The formation energy is relative to fcc Au and hcp Cd."], "structure": {"cell": {"a": 4.764, "b": 3.232, "c": 4.888}, "sites": [["Au", "2e", 0.25, 0, 0.1994], ["Cd", "2f", 0.25, 0.5, 0.7048]], "relaxed_in": "r²SCAN", "before_relaxation": {"source": "a measured one from the Crystallography Open Database", "space_group": "Pmma", "cell": {"a": 4.764, "b": 3.154, "c": 4.864}, "sites": [["Au", "2e", 0.25, 0, 0.188], ["Cd", "2f", 0.25, 0.5, 0.688]]}}, "values": {"formation_energy_eV_per_atom": -0.213, "energy_above_hull_meV_per_atom": 0, "cohesive_energy_eV_per_atom": 2.46, "band_gap_eV": 0.0, "states_at_fermi_level_per_eV_per_atom": 0.25, "unenhanced_sommerfeld_coefficient_mJ_per_K2_per_mol_of_atoms": 0.6, "density_g_per_cm3": 13.65, "volume_Å3_per_atom": 18.81, "magnetic_order": "none", "formation_energy_with_spin_orbit_eV_per_atom": -0.207, "band_gap_with_spin_orbit_eV": 0.0, "states_at_fermi_level_with_spin_orbit_per_eV_per_atom": 0.26, "dimensions_of_bonding": 3, "is_polar": false, "nearest_neighbours_Å": {"Au–Cd": 2.91}, "neighbours": {"Au": "8 Cd (2 at 2.91, 4 at 2.92 and 2 at 2.95 Å) and 4 Au (2 at 3.08 and 2 at 3.23 Å) [anticuboctahedron]", "Cd": "8 Au (2 at 2.91, 4 at 2.92 and 2 at 2.95 Å) and 4 Cd (2 at 3.11 and 2 at 3.23 Å) [anticuboctahedron]"}, "lowest_mixture_of_other_formulas": [{"formula": "Au6Cd5", "space_group": "P6_3/mcm", "share_of_atoms": 0.688, "formation_energy_eV_per_atom": -0.209, "structure_is_by_analogy": true}, {"formula": "Au2Cd3", "space_group": "P-3m1", "share_of_atoms": 0.312, "formation_energy_eV_per_atom": -0.216, "structure_is_from": "Alexandria"}], "energy_above_that_mixture_meV_per_atom": -2}, "measured": ["Measured at an unlisted temperature: a = 4.764 Å, b = 3.154 Å and c = 4.864 Å (Transactions of the American Institute of Mining, Metallurgical and Petroleum Engineers 189, 47, 1951; COD 1510072). The relaxed volume is 3.0% larger. In the measured cell, the relaxed fractional coordinates put every atom within 0.09 Å of its measured place.", "Measured on AuCd (trigonal, P31m): density 14.02 g/cm³ (298 K, X-ray density, X-ray diffraction).", "Measured on AuCd (phase not stated): formation enthalpy -9.28 kcal/mol, or -0.201 eV/atom (298.15 K).", "Measured on AuCd (phase not stated): formation enthalpy -9.28 kcal/mol (298.15 K).", "Measured: volume 18.27 Å³/atom (diffraction)."], "notes_on_the_results": {"notes": ["Another structure of this formula, a measured one (COD 1510073) in space group P31m, lies 1 meV per atom below the crystal, which counts as a tie, and has nearly the same volume.", "The relaxed crystal is itself among the listed phases, one from the Materials Project, and the Materials Project or the COD lists a sample in its space group.", "No lower state came from starting with parallel spins."]}, "run_times": {"relaxation_and_ground_state": ["r²SCAN single point, 4 runs (4 atoms): from 7 s (400 k-points, light settings) to 10 s (400 k-points, spin-polarised, light settings) on 4 vCPUs (AMD EPYC), summing to 35 s.", "r²SCAN relaxation (4 atoms, 504 k-points, 8 steps): 18 s on 4 vCPUs (AMD EPYC).", "r²SCAN relaxation (4 atoms, 2,816 k-points, 7 steps): 22 s on 16 vCPUs (AMD EPYC).", "r²SCAN single point with band energies (4 atoms, 588 k-points, bands at 470 k-points): 18 s on 4 vCPUs (AMD EPYC).", "r²SCAN single point with density of states (4 atoms, 1,728 k-points): 25 s on 4 vCPUs (AMD EPYC).", "r²SCAN+SOC single point with density of states (4 atoms, 1,728 k-points): 23 s on 16 vCPUs (AMD EPYC).", "Together these used 18 vCPU-minutes."]}}